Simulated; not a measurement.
{"formula": "RbYHgO3", "space_group": "P2_1/m", "property": "spin–orbit splittings at the band edges", "method": {"name": "r²SCAN with spin–orbit coupling", "program": "dft", "known_error": "In our tests on 11 semiconductors with no atom heavier than tellurium, r²SCAN's split-off energies were typically 5% under the measured ones (in Carrier and Wei, arXiv:cond-mat/0403409), while its gaps are usually too narrow, and its spin splittings have had only one test against measurement (Sakano et al., arXiv:1205.3005)."}, "notes": ["The bands, and so the gap, were made self-consistent with spin–orbit coupling, with no atom moved.", "The crystal has an inversion, which with time reversal keeps every level twofold, so no band's spins are split.", "Coordinates of k are in the reciprocal axes of the conventional cell.", "The remaining notes are on the crystal's structure and ground state.", "The gap in r²SCAN is typically 20 to 30% too narrow, by our tests."], "structure": {"cell": {"a": 7.137, "b": 3.55, "c": 9.386, "beta": 101.66}, "sites": [["Rb", "2e", 0.0297, 0.25, 0.3356], ["Y", "2e", 0.4689, 0.25, 0.6509], ["Hg", "2e", 0.3004, 0.25, 0.0044], ["O", "2e", 0.247, 0.25, 0.7922], ["O", "2e", 0.3569, 0.25, 0.2196], ["O", "2e", 0.6619, 0.25, 0.4833]], "relaxed_in": "r²SCAN", "starting_structure": "a calculated one from the Alexandria database"}, "values": {"r²SCAN_gap_without_the_coupling_eV": 2.78, "r²SCAN_gap_with_the_coupling_eV": 2.75, "valence_top_at": "zone-boundary point k = (0, 0, 0.5)", "conduction_bottom_at": "Γ", "valence_spin_splitting_meV": 0, "valence_spin_splitting_coefficient_α_eV_Å": 0, "conduction_spin_splitting_meV": 0, "conduction_spin_splitting_coefficient_α_eV_Å": 0}, "ground_state": {"method": "r²SCAN", "program": "dft", "energy_above_hull_meV_per_atom": 23, "magnetic_order": "none"}, "notes_on_the_results": {"notes": ["Without the coupling, neither edge is a threefold level that lies clear of the other bands, so no split-off energy is given."]}, "run_times": {"this_property": ["r²SCAN+SOC single point with band energies (12 atoms, 48 k-points, with a search for the band edges over many further k-points): 18 s on 16 vCPUs (Intel Xeon)."]}}